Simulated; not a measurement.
{"formula": "Mg2C", "space_group": "Fm-3m", "property": "point defect", "of": {"defect": "Sc on Mg's site"}, "method": {"name": "r²SCAN supercell at one k-point, searched from several starting structures in PBEsol, corrected for its size, and set against HSE06's band edges", "program": "VASP 6.6.1, with our DFT code for the band edges and the permittivity, and pydefect 0.10.1 for the correction", "known_error": "Twenty donors' levels were 0.15 eV from measured ones on average, but the seven deeper than 0.1 eV were 0.4 off and the worst 1.4; formation energies were 0.5 eV off for Schottky and Frenkel pairs, nearly all in halides, and a like calculation of neutral oxygen vacancies was 0.8 eV off."}, "notes": ["Charges from +1 to −1 were calculated, in a supercell of 60 atoms whose images lie 10.1 Å apart. There, at one mean-value k-point, away from Γ, VASP relaxed ten defect structures with PBEsol, and then, with r²SCAN, the best at each charge that the defect held. A relaxation stops, often at its first step in the second functional, once it is predicted to gain under 4 meV more in the first or 8 meV in the second, and that gain is counted. One that runs out of steps may have up to 50 meV left. The size correction (after Kumagai and Oba) uses a static permittivity of 15.1.", "Aligned by the mean electrostatic potential, HSE06's valence-band top lies 0.40 eV below r²SCAN's, and its conduction-band bottom 0.11 eV below r²SCAN's, whose gap is 1.11 eV with the supercell's settings. Unless it is said below, a deep level stays put while those edges move, so its depth changes by that edge's shift.", "Only the nearest neighbours are listed, so longer bonds may be left out.", "The remaining notes are on the crystal's structure and ground state.", "The gap in r²SCAN is typically 20 to 30% too narrow, by our tests."], "caution": "Some of these results are doubtful; see the notes after them.", "structure": {"cell": {"a": 5.422}, "sites": [["Mg", "8c", 0.25, 0.25, 0.25], ["C", "4a", 0, 0, 0]], "relaxed_in": "r²SCAN", "starting_structure": "a calculated one from the Materials Cloud three-dimensional crystals database, as copied in the data set Massive Atomic Diversity"}, "values": {"host_band_gap_eV": 1.4, "stable_charges": [1, 0], "transition_levels": [{"charges": "+1/0", "above_valence_band_eV": 1.38, "below_conduction_band_eV": 0.02, "kind": "shallow donor"}], "formation_energy_with_fermi_level_at_valence_band_top_eV": {"+1": -0.84, "0": 0.54}, "formation_energy_with_fermi_level_in_mid_gap_eV": -0.14, "growth_for_these_energies": {"favours_the_defect": "most", "chemical_potentials_from_elements_at_0_K_eV": {"Sc": -1.29, "Mg": 0.0}, "in_equilibrium_with": ["the phases into which the crystal would decompose, in its place", "elemental C", "elemental Mg", "solid Sc₃C₄ from the Materials Project"]}}, "ground_state": {"method": "r²SCAN", "program": "our DFT code", "energy_above_hull_meV_per_atom": 161, "magnetic_order": "none"}, "notes_on_the_results": {"notes": ["The level (+1/0) is shallow: no deeper state of its electron was found by a search that began in PBEsol, and a hydrogen-like model with a calculated band mass of 0.27 free-electron masses binds it by roughly 0.016 eV.", "At a charge of +1, it has 4 C at 2.28 Å and 6 Mg at 2.79 Å, where Mg had 4 C at 2.35 Å and 6 Mg at 2.71 Å.", "These energies put the crystal 161 meV per atom above its competing phases of other formulas, so it is taken as level with them, which narrows the chemical potentials' range or fixes them.", "Where Sc has a partly filled d or f shell, its levels are less sure, since r²SCAN misplaces such a shell. At a charge of −1 the extra electrons spread widely from each of the search's usual starting structures that settled in PBEsol, whose conduction band lies too low. So four distorted starting structures were relaxed again at a k-point where that band lies 0.58 eV higher. None gave a settled structure with those electrons localised in the gap. A DX centre isn't ruled out.", "With the Fermi level less than 0.84 eV above the valence-band top its energy is below zero, so it would form until it had pushed the Fermi level back. No growth is in equilibrium with so unstable a crystal. Its own atoms' chemical potentials are on average 0.16 eV higher than those that are used, and one element's may be many times that, which would shift the formation energies, but not the levels."]}, "run_times": {"this_property": ["Our DFT code, r²SCAN single point (3 atoms, 6×6×6 k-mesh): 4 s on 4 vCPUs (AMD EPYC).", "Our DFT code, HSE06 single point with band energies, 2 runs (3 atoms, 7×7×7 k-mesh): 7 s (bands at 1 k-point) and 10 s (bands at 3 k-points) on 16 vCPUs (AMD EPYC).", "Our DFT code, r²SCAN single point with band energies (3 atoms, 432 k-points, bands at 4 k-points): 4 s on 4 vCPUs (AMD EPYC).", "Our DFT code, r²SCAN DFPT Γ-point phonons, permittivity and Born charges with their ground state (3 atoms, 7×7×7 k-mesh, further k-points of its own for the field's response): 9 s on 4 vCPUs (AMD EPYC).", "pydefect, finite-size charge corrections, 9 runs: 2 to 3 s each on 4 vCPUs, summing to 19 s.", "Its runs, timed or not, include those on the perfect crystal, and any on an element, but not those behind its hull of competing phases."]}}